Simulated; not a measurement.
{"formula": "GaSiPS", "space_group": "P3m1", "property": "dielectric response", "method": {"name": "r²SCAN perturbation theory for the field, and r²SCAN+rVV10 finite displacements for the vibrations, at 0 K", "program": "dft", "known_error": "In our tests against measurements, in r²SCAN, electronic permittivities of main-group and closed-shell compounds were typically 4% too high (65 crystals), and static ones under 20 were 4% off (85, mostly measured at room temperature)."}, "notes": ["In our tests on crystals that have gaps under 1.5 eV and no Pb or Bi, the electronic permittivity was up to 40% off.", "The indices and the reflectance, at normal incidence, hold well below the gap and above the vibrations, and the polarisability is by Clausius and Mossotti's relation. A single permittivity is a mean over directions, and the single index and the reflectance follow from the mean electronic permittivity. The principal indices are listed lowest first, and the birefringence is their spread.", "Tensors have x along a and y in the plane of a and b, and a Born tensor is that of the atom at its site's listed position, with a row for each direction of the field.", "The listed frequencies are harmonic, at Γ and transverse, with each degenerate set given once. Stability away from Γ wasn't calculated.", "The static permittivity is for a cell that keeps its shape, so it leaves out any part from a piezoelectric strain.", "The remaining notes are on the crystal's structure and ground state.", "The gap in r²SCAN+rVV10 is typically 20 to 30% too narrow, by our tests."], "structure": {"cell": {"a": 3.557, "c": 7.755}, "sites": [["Ga", "1a", 0, 0, 0], ["Si", "1a", 0, 0, 0.3084], ["P", "1b", "1/3", "2/3", 0.4357], ["S", "1c", "2/3", "1/3", 0.8618]], "relaxed_in": "r²SCAN+rVV10", "starting_structure": "a calculated one from the Alexandria database"}, "values": {"static_permittivity": 8.57, "electronic_permittivity": 7.11, "ionic_permittivity": 1.46, "refractive_index": 2.67, "principal_refractive_indices": [2.331, 2.82, 2.82], "birefringence": 0.489, "reflectance_below_the_gap": 0.207, "electronic_polarisability_Å3_per_formula_unit": 13.6, "static_permittivity_tensor": [[10.0, 0, 0], [0, 10.0, 0], [0, 0, 5.72]], "electronic_permittivity_tensor": [[7.95, 0, 0], [0, 7.95, 0], [0, 0, 5.43]], "born_charges_e": [{"site": "Ga", "mean": 1.92, "tensor": [[2.34, 0, 0], [0, 2.34, 0], [0, 0, 1.1]]}, {"site": "Si", "mean": 1.17, "tensor": [[1.58, 0, 0], [0, 1.58, 0], [0, 0, 0.34]]}, {"site": "P", "mean": -1.2, "tensor": [[-1.57, 0, 0], [0, -1.57, 0], [0, 0, -0.46]]}, {"site": "S", "mean": -1.89, "tensor": [[-2.34, 0, 0], [0, -2.34, 0], [0, 0, -0.98]]}], "infrared_active_frequencies_cm-1": [93, 213, 299, 343, 476, 494], "permittivity_that_each_adds": [0.02, 0.0, 1.05, 0.09, 0.3, 0.0], "other_optical_frequencies_cm-1": [], "highest_polar_longitudinal_frequency_cm-1": 495}, "ground_state": {"method": "r²SCAN+rVV10", "program": "dft", "energy_above_hull_meV_per_atom": 86, "magnetic_order": "none"}, "notes_on_the_results": {"notes": ["Of the 1.46 that the ions add to the mean permittivity, 1.05 comes from the vibration at 299 cm⁻¹ (kinetic energy 70% S and 30% Ga) and 0.30 from that at 476 cm⁻¹ (53% Si and 47% P). The polar vibrations' mean frequency, weighted by what each adds and taken over inverse squares, is 323 cm⁻¹. That leaves out those under 299 cm⁻¹, which together add only 0.02.", "The lowest optical vibration's kinetic energy is 34% P, 29% Si and 27% Ga, and the highest one's 68% Si and 27% P."]}, "run_times": {"this_property": ["r²SCAN+rVV10 finite-difference Γ-point phonons with their ground state (4 atoms, 243 k-points): 22 s on 16 vCPUs (Intel Xeon).", "r²SCAN DFPT permittivity and Born charges with their ground state (4 atoms, 243 k-points, further k-points of its own for the field's response): 37 s on 4 vCPUs (Intel Xeon).", "Together these used 8.3 vCPU-minutes."]}}